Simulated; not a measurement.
{"formula": "V4Co2Si5", "space_group": "Ibam", "property": "magnetic ground state among collinear orders", "method": {"name": "r²SCAN", "program": "dft", "known_error": "On metals of V to Ni other than oxides and halides in our tests, it told rightly whether a magnet has a net moment or is an antiferromagnet in 82 of 96, made strong magnets' net moments 14% too large on average, and gave moments to 13 of 22 that have no magnetic order. Its competing phases and elements may have used any of our builds. Put on one zero, their energies agreed within 0.13 meV per atom in nine of ten, but about one magnetic run in fifty ended in another state."}, "notes": ["The moments are spins alone, and a site's is that within a sphere whose radius is about 0.4 of its atom's shortest bond.", "A label such as V1 counts that element's sites, in the structure's order.", "r²SCAN puts the magnetic metals Cr, Fe and Co too low in energy beside many of their compounds, so one that has been made can seem unstable, most of all where that element is among its competing phases.", "Plain r²SCAN's moments in the antiferromagnetic metals that we tested were about right where the measured ones are large, but 1 to 2 μB too high where those are about 2 μB or less. Plain r²SCAN also gives moments, small or large, to many metals that have no magnetic order."], "caution": "Some of these results are doubtful; see the notes after them.", "values": {"magnetic_order": "antiferromagnetic", "kind_of_order_is_decided_in_this_method": true, "net_moment_μB_per_formula_unit": 0.0, "site_moments_μB": {"V1": [0.8, -0.8], "V2": [0.4, -0.4]}, "list_of_orders": [{"order": "the ground state's order (spins opposed in all of the V1–V2 pairs at 2.86 Å and all of the V1–V1 pairs at 4.59 Å)", "energy_meV_per_magnetic_atom": -5.4}, {"order": "spins opposed in all of the V1–V2 pairs at 2.86 Å and none of the V1–V1 pairs at 4.59 Å", "energy_meV_per_magnetic_atom": -1.1}, {"order": "parallel spins (0.6 μB on only half of the V and 0.2 μB on Co)", "energy_meV_per_magnetic_atom": 0}]}, "structure": {"cell": {"a": 7.451, "b": 15.077, "c": 4.747}, "sites": [["V", "8j", 0.1081, 0.1398, 0], ["V", "8j", 0.2458, 0.4378, 0], ["Co", "8g", 0, 0.3033, 0.25], ["Si", "4a", 0, 0, 0.25], ["Si", "8j", 0.0806, 0.5717, 0], ["Si", "8j", 0.2069, 0.7822, 0]], "relaxed_in": "r²SCAN", "starting_structure": "a calculated one from the Alexandria database"}, "ground_state": {"method": "r²SCAN", "program": "dft", "energy_above_hull_meV_per_atom": 66}, "notes_on_the_results": {"notes": ["By their coarse meshes of k-points, the list's energies can be several meV off.", "Spins are opposed in all of the V1–V2 pairs at 2.86 Å and in all of the V1–V1 pairs at 2.87 Å. The spins form alternating (001) layers, 2.4 Å apart.", "This is the lowest state found from 13 collinear starts. The list's distances and energies, per V, are from rougher runs with fewer k-points, on the structure relaxed from parallel spins. With the two compared states relaxed and with the full k-points, this state lies 6.7 meV per V below parallel spins. The list leaves out further states, from +4.0 up."]}}